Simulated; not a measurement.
{"formula": "YCuTeS", "space_group": "P2_1/c", "property": "point defect", "of": {"defect": "Te on S's site"}, "method": {"name": "r²SCAN supercell at one k-point, searched from several starting structures in PBEsol, corrected for its size, and set against HSE06's band edges", "program": "VASP 6.6.1, with our DFT code for the band edges and the permittivity, and pydefect 0.10.1 for the correction"}, "notes": ["Charges from +2 to −2 were calculated, in a supercell of 48 atoms whose images lie 9.7 Å apart. There, at one mean-value k-point, away from Γ, VASP relaxed 15 defect structures with PBEsol, and then, with r²SCAN, the best at each charge that the defect held. A relaxation stops, often at its first step in the second functional, once it is predicted to gain under 4 meV more in the first or 8 meV in the second, and that gain is counted. One that runs out of steps may have up to 50 meV left. The size correction (after Kumagai and Oba) uses a static permittivity of 20 to 37 by axis.", "An electron that might trap itself beside it wasn't sought. Only the nearest neighbours are listed, so longer bonds may be left out.", "The remaining notes are on the crystal's structure and ground state.", "r²SCAN puts Cu's and Ag's filled d levels too high, so such a compound's gap is typically 0.6 to 1.1 eV too narrow, and can close.", "With spin–orbit coupling a gap in r²SCAN is usually too narrow, so it needn't be nearer the real one than the gap without."], "caution": "Some of these results are doubtful; see the notes after them.", "values": {"host_band_gap_eV": 1.13, "stable_charges": [0], "transition_levels": [], "formation_energy_with_fermi_level_at_valence_band_top_eV": {"0": 0.57}, "formation_energy_with_fermi_level_in_mid_gap_eV": 0.57, "growth_for_these_energies": {"favours_the_defect": "most", "chemical_potentials_from_elements_at_0_K_eV": {"Te": -0.22, "S": -1.41}, "in_equilibrium_with": ["the phases into which the crystal would decompose, in its place", "solid Y₂TeS₂ from the Materials Project", "solid Y₂Te₃ from the Materials Project"]}}, "structure": {"cell": {"a": 6.309, "b": 7.42, "c": 7.441, "beta": 92.73}, "sites": [["Y", "4e", 0.1377, 0.0227, 0.2699], ["Cu", "4e", 0.4229, 0.6543, 0.4637], ["Te", "4e", 0.3791, 0.1115, 0.7242], ["S", "4e", 0.0774, 0.7322, 0.4993]], "relaxed_in": "r²SCAN", "starting_structure": "a guess, made by putting other elements into another crystal's structure, and relaxing or resizing it with learned potentials"}, "ground_state": {"method": "r²SCAN", "program": "our DFT code", "energy_above_hull_meV_per_atom": 35, "magnetic_order": "none"}, "notes_on_the_results": {"notes": ["Aligned by the mean electrostatic potential, HSE06's valence-band top lies 0.40 eV below r²SCAN's, and its conduction-band bottom 0.03 eV above r²SCAN's, whose gap is 0.71 eV with the supercell's settings. These values leave out spin–orbit coupling, which narrows the ground state's gap by 0.10 eV. Unless it is said below, a deep level stays put while those edges move, so its depth changes by that edge's shift.", "The defect is neutral at every Fermi level, with no level in the gap.", "At a charge of 0, it has 1 Cu at 2.53 Å and 4 Y at 2.96 to 3.06 Å, where S had 1 Cu at 2.28 Å and 4 Y at 2.78 to 2.88 Å.", "These energies put the crystal 35 meV per atom above its competing phases of other formulas, so it is taken as level with them, which narrows the chemical potentials' range or fixes them."], "on_the_method": {"known_error": "This sort of defect wasn't checked systematically, but donors' levels deeper than 0.1 eV were 0.4 eV from measured ones on average, and anion vacancies' 0.6 eV; formation energies were 0.5 eV off for Schottky and Frenkel pairs, nearly all in halides, and a like calculation of neutral oxygen vacancies was 0.8 eV off."}}, "run_times": {"this_property": ["Our DFT code, r²SCAN single point (16 atoms, 36 k-points): 15 s on 4 vCPUs (Intel Xeon).", "Our DFT code, HSE06 single point with band energies (16 atoms, 54 k-points, bands at 1 k-point): 4.4 min on 16 vCPUs (AMD EPYC).", "Our DFT code, HSE06 single point (16 atoms, 54 k-points): 3.6 min on 16 vCPUs (AMD EPYC).", "Our DFT code, r²SCAN single point with band energies (16 atoms, 54 k-points, bands at 4 k-points): 19 s on 4 vCPUs (Intel Xeon).", "Our DFT code, r²SCAN DFPT Γ-point phonons, permittivity and Born charges with their ground state (16 atoms, 108 k-points, 441-point k-mesh for the density and further k-points of its own for the field's response): 6.4 min on 16 vCPUs (AMD EPYC).", "pydefect, finite-size charge corrections, 12 runs: 2 to 3 s each on 4 vCPUs, summing to 26 s.", "Its runs, timed or not, include those on the perfect crystal, and any on an element, but not those behind its hull of competing phases."]}}